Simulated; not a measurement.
{"formula": "Sc2NiIr5B2", "space_group": "P4/mbm", "property": "relaxed structure and formation energy", "method": {"name": "r²SCAN", "program": "our DFT code", "known_error": "On magnetic metals in our tests, it missed measured formation enthalpies by 0.08 eV per atom and volumes by 2% on average. Its competing phases and elements may have used any of our builds. Put on one zero, their energies agreed within 0.13 meV per atom in nine of ten, but about one magnetic run in fifty ended in another state."}, "notes": ["A learned potential took the relaxation's first steps, and DFT finished it. No distortion of lower symmetry was looked for, except any that an order of spins or orbitals brings, so the crystal may be unstable against one.", "The values with spin–orbit coupling rest on a further run, with no atom moved and the spins started along c. All the others leave it out. In our tests on six compounds, our DFT code and VASP differed by 0.01 eV per atom on average in the coupling's effect on the formation energy.", "The hull is built from a list of measured and predicted phases of these elements, in the same method. Most of those were relaxed by a learned potential and then loosely by DFT, which in a few left the potential's cell as it was.", "In our tests the cohesive energies of 22 transition metals missed by 0.4 eV per atom on average, and a compound carries its elements' errors in proportion.", "The states at the Fermi level are averaged over about 0.1 eV.", "A label such as Ir1 counts that element's sites, in the structure's order.", "Our list of phases has no other structure of this formula, so none was compared.", "The relaxed crystal is itself among the listed phases, one from the Materials Project.", "r²SCAN can give a metal moments that are too large, or that the real one lacks, and can choose the wrong order."], "values": {"formation_energy_eV_per_atom": -0.751, "energy_above_hull_meV_per_atom": 28, "cohesive_energy_eV_per_atom": 6.82, "band_gap_eV": 0.0, "states_at_fermi_level_per_eV_per_atom": 0.31, "unenhanced_sommerfeld_coefficient_mJ_per_K2_per_mol_of_atoms": 0.74, "density_g_per_cm3": 14.37, "volume_Å3_per_atom": 13.07, "magnetic_order": "antiferromagnetic", "kind_of_order_is_decided_in_this_method": true, "net_moment_μB_per_formula_unit": 0.0, "formation_energy_with_spin_orbit_eV_per_atom": -0.734, "band_gap_with_spin_orbit_eV": 0.0, "states_at_fermi_level_with_spin_orbit_per_eV_per_atom": 0.3, "dimensions_of_bonding": 3, "is_polar": false, "nearest_neighbours_Å": {"Ir–B": 2.17, "Ni–Ir": 2.59, "Sc–B": 2.6}, "neighbours": {"Sc": "3 B (1 at 2.60 and 2 at 2.87 Å), 10 Ir (2 at 2.77, 4 at 2.83 and 4 at 2.93 Å) and 2 Sc at 2.99 Å", "Ni": "8 Ir at 2.59 Å and 2 Ni at 2.99 Å", "Ir1": "4 B at 2.24 Å, 6 Ir (4 at 2.75 and 2 at 2.99 Å) and 4 Sc at 2.77 Å", "Ir2": "2 B at 2.17 Å (87° apart), 2 Ni at 2.59 Å, 6 Ir at 2.75 to 2.99 Å and 4 Sc (2 at 2.83 and 2 at 2.93 Å)", "B": "6 Ir (4 at 2.17 and 2 at 2.24 Å) and 3 Sc (1 at 2.60 and 2 at 2.87 Å)"}, "shortest_distances_of_other_pairs_Å": {"Sc–Ni": 3.45}, "lowest_mixture_of_other_formulas": [{"formula": "Sc2Ir6B", "space_group": "Fm-3m", "share_of_atoms": 0.435, "formation_energy_eV_per_atom": -0.825, "structure_is_from": "OQMD"}, {"formula": "Sc2Ir5B3", "space_group": "P4/mbm", "share_of_atoms": 0.377, "formation_energy_eV_per_atom": -0.839, "structure_is_from": "our own calculations"}, {"formula": "Sc3Ni20B6", "space_group": "Fm-3m", "share_of_atoms": 0.145, "formation_energy_eV_per_atom": -0.429, "structure_is_from": "the Materials Project"}, {"formula": "Sc3Ir5B2", "space_group": "P4/mbm", "share_of_atoms": 0.043, "formation_energy_eV_per_atom": -0.961, "structure_is_from": "the Materials Project"}], "energy_above_that_mixture_meV_per_atom": 28}, "structure": {"cell": {"a": 9.354, "c": 2.988}, "sites": [["Sc", "4g", 0.1766, 0.6766, 0], ["Ni", "2a", 0, 0, 0], ["Ir", "2c", 0, 0.5, 0.5], ["Ir", "8j", 0.0693, 0.2147, 0.5], ["B", "4g", 0.3734, 0.8734, 0]], "relaxed_in": "r²SCAN", "before_relaxation": {"source": "a calculated one from the Materials Project", "space_group": "P4/mbm", "cell": {"a": 9.342, "c": 3.015}, "sites": [["Sc", "4g", 0.1765, 0.6765, 0], ["Ni", "2a", 0, 0, 0], ["Ir", "2c", 0, 0.5, 0.5], ["Ir", "8j", 0.0693, 0.2143, 0.5], ["B", "4g", 0.3737, 0.8737, 0]]}}, "notes_on_the_results": {"notes": ["The formation energy is relative to hcp Sc (ferromagnetic in r²SCAN, unlike the real metal; the moments lower that metal by about 40 meV per Sc atom), ferromagnetic fcc Ni, fcc Ir and α-rhombohedral B."]}, "run_times": {"relaxation_and_ground_state": ["The learned potential PET-OMat, first guess at the structure, which DFT may not use (20 atoms): 12 s on 4 vCPUs (AMD EPYC).", "Our DFT code, r²SCAN single point, 13 runs: from 23 s (20 atoms, 162 k-points, light settings) to 11 min (40 atoms, 162 k-points, spin-polarised, light settings) on 4 vCPUs, summing to 24 min.", "Our DFT code, r²SCAN single point, 2 runs (40 atoms, spin-polarised): 5 s (112 k-points, light settings) and 5 s (200 k-points) on one H100 GPU.", "Our DFT code, r²SCAN single point (20 atoms, 352 k-points, spin-polarised): 29 s on 16 vCPUs (Intel Xeon 6975P-C).", "Our DFT code, r²SCAN relaxation (20 atoms, 144 k-points, spin-polarised, 6 steps): 96 s on 4 vCPUs (Intel Xeon Platinum 8488C).", "Our DFT code, r²SCAN relaxation (40 atoms, 72 k-points, spin-polarised, 5 steps): 33 s on 16 vCPUs (AMD EPYC).", "Our DFT code, r²SCAN single point with band energies (40 atoms, 200 k-points, bands at 72 k-points, spin-polarised): 1.9 min on 16 vCPUs (AMD EPYC).", "Our DFT code, r²SCAN single point with density of states (40 atoms, 45 k-points, 360-point k-mesh for the density of states, spin-polarised): 2.2 min on 4 vCPUs (Intel Xeon 6975P-C).", "Our DFT code, r²SCAN+SOC single point with density of states (40 atoms, 45 k-points, 360-point k-mesh for the density of states): 9 s on one H100 GPU.", "Together these used 2.6 vCPU-hours and 19 s of an H100."]}}